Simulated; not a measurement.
{"formula": "Zn4SeS3", "space_group": "P-43m", "property": "a dopant's or impurity's charge states, levels and formation energy", "of": {"defect": "interstitial F"}, "series": ["Guests between the atoms in Zn4SeS3 (P-43m)", "F between the atoms in different crystals"], "results": {"r²SCAN": {"method": {"name": "r²SCAN supercell at one k-point, searched from several starting structures in PBEsol, corrected for its size, and set against HSE06's band edges, with the energies of the states that are stable or nearly so from a larger supercell of 96 atoms", "program": "VASP 6.6.1 for the supercells and the alignment of the band edges, and our DFT code for the host's permittivities, gap in HSE06 and competing phases, with our own scripts for the search, the relaxations and the size correction", "known_error": "As it's run here, against 10 measured levels of interstitials (all in Si or Ge), this method was 0.08 eV off on average, or 7% of the gap (18% at worst), where guessing mid-gap is 27% off. Any that it didn't find in the gap (2) count as at its edge. That passed our mark. The tests of the method as it's run here weren't blind: the calculation, and our rules for which values count, were refined after results on those cases had been seen, though nothing was fitted to them. Formation energies were checked only for 8 interstitial 3d metals in Si, and were 0.43 eV (16%) from measured ones on average, and mostly too low.", "formation_energies": "They are VASP's, all raised by 0.02 eV, which is our DFT code's difference from it on single points at a charge of −1, each with its own elements. That is because VASP's PAW files here are lighter."}, "values": {"host_band_gap_in_HSE06_eV": 3.03, "stable_charges": [1, -1], "transition_levels": [{"charges": "+1/-1", "above_valence_band_eV": 0.34, "below_conduction_band_eV": 2.69}], "formation_energy_with_fermi_level_at_valence_band_top_eV": {"+1": 1.57, "-1": 2.25}, "formation_energy_with_fermi_level_in_mid_gap_eV": 0.73, "growth_for_these_energies": {"favours_the_defect": "most", "chemical_potentials_from_elements_at_0_K_eV": {"F": -3.05}, "in_equilibrium_with": ["the phases into which the crystal would decompose, in its place", "elemental Se", "solid ZnSe from the Materials Project", "solid ZnF₂ from the Materials Project"]}}, "bader_charges": {"method": "Bader's partition of r²SCAN's density in our DFT code, on VASP's structures and spins, in units of e. They are usually much smaller than formal charges.", "by_the_cell's_charge": {"+1": {"guest": -0.78, "nearest_neighbours": [{"element": "Zn", "count": 2, "mean_charge": 1.07, "in_the_perfect_crystal": 0.93}, {"element": "Se", "count": 1, "mean_charge": -0.22, "in_the_perfect_crystal": -0.84}]}, "−1": {"guest": -0.82, "nearest_neighbours": [{"element": "Zn", "count": 4, "mean_charge": 1.03, "in_the_perfect_crystal": 0.93}]}}}, "second_code": {"method": "Our DFT code repeated the stable states in r²SCAN as single points on VASP's structures and spins, with its own PAW files and its own energies of the elements. It then searched each for a lower electronic state, with the spin free and the atoms held. The structures, the band edges, any change in a larger supercell and any hydrogen-like estimate are taken from the first calculation, so those aren't checked.", "levels_above_valence_band": {"(+1/−1)": {"VASP_eV": 0.34, "dft_eV": 0.34, "difference_as_percent_of_the_gap": 0.0}}, "formation_energy_from_the_elements_in_mid_gap": {"VASP_eV": -2.33, "dft_eV": -2.31, "difference_as_percent": 0.8}, "search_by_charge": {"+1": "It found no state more than 0.05 eV lower.", "−1": "It found no state more than 0.05 eV lower."}}}, "HSE06": {"method": {"name": "HSE06 supercell at one k-point, with the atoms relaxed from where r²SCAN left them after a search in PBEsol, and corrected for its size, with r²SCAN's changes of energy in a larger supercell of 96 atoms", "program": "Our DFT code, after the semilocal runs in VASP 6.6.1, with our own scripts for the search, the relaxations and the size correction", "known_error": "As it's run here, against 9 measured levels of interstitials (all in Si or Ge), this method was 0.13 eV off on average, or 12% of the gap (28% at worst), where guessing mid-gap is 26% off. Any that it didn't find in the gap (2) count as at its edge. That missed our pass mark, since it lacked over a fifth of the levels. It gave no value for 1 more. The tests of the method as it's run here weren't blind: the calculation, and our rules for which values count, were refined after results on those cases had been seen, though nothing was fitted to them."}, "values": {"host_band_gap_eV": 3.03, "stable_charges": [1, -1], "transition_levels": [{"charges": "+1/-1", "above_valence_band_eV": 0.45, "below_conduction_band_eV": 2.59}]}}, "DD-RSH-CAM": {"method": {"name": "DD-RSH-CAM supercell at one k-point, with the atoms relaxed from where r²SCAN left them after a search in PBEsol, and corrected for its size, with r²SCAN's changes of energy in a larger supercell of 96 atoms", "program": "Our DFT code, after the semilocal runs in VASP 6.6.1, with our own scripts for the search, the relaxations and the size correction", "known_error": "As it's run here, against 9 measured levels of interstitials (all in Si or Ge), this method was 0.23 eV off on average, or 20% of the gap (54% at worst), and mostly too high, where guessing mid-gap is 26% off. Any that it didn't find in the gap (2) count as at its edge. That missed our pass mark, since it lacked over a fifth of the levels. It gave no value for 1 more. The tests of the method as it's run here weren't blind: the calculation, and our rules for which values count, were refined after results on those cases had been seen, though nothing was fitted to them."}, "values": {"host_band_gap_eV": 3.71, "stable_charges": [1, -1], "transition_levels": [{"charges": "+1/-1", "above_valence_band_eV": 0.76, "below_conduction_band_eV": 2.95}]}}}, "formation_energy_from_the_elements_in_mid_gap": {"about": "The guest comes from its element at 0 K, and any atom that it replaces returns to its own, so no compound limits their chemical potentials. The Fermi level is in the middle of HSE06's gap, and each method has its own lowest charge there. The elements have r²SCAN's structures and magnetic orders in each method, but for weak moments and moves worth under 0.05 eV, and any change that r²SCAN found in a larger supercell is added in each. Unless it's noted otherwise, the r²SCAN and rev-vdW-DF2 values are VASP's, shifted by our DFT code's difference from it on single points in r²SCAN. The HSE06 value comes from the same code and supercells as its levels, with no dispersion forces. The rev-vdW-DF2 value comes from single points in VASP on r²SCAN's structures and spins, at each charge within 0.5 eV of the lowest in r²SCAN. HSE06's and rev-vdW-DF2's formation energies haven't been checked against measurements.", "r²SCAN": {"program": "VASP, shifted towards our DFT code", "charge": -1, "energy_eV": -2.31}, "HSE06": {"program": "our DFT code", "charge": -1, "energy_eV": -1.97, "by_charge_with_fermi_level_at_valence_band_top_eV": {"+1": -1.35, "−1": -0.45}}, "rev-vdW-DF2": {"program": "VASP, shifted towards our DFT code", "charge": -1, "energy_eV": -2.15}, "agreement": {"on_the_sign": "they agree", "spread_eV": 0.34, "spread_as_percent_of_the_mean_size": 16}}, "explaining_quantities": {"about": "These are for the first supercell, and the charges that came out stable, except those whose energy is only an estimate. Each functional relaxes from the last one's structure, and stops once it's predicted to gain under 8 meV more (16 in r²SCAN, after its first step), so distances may be a few hundredths of an Å off its own minimum, or still the last one's. One k-point can split bonds that should be equal, by as much as 6% for a soft centre in a narrow gap, and so a splitting of that size doesn't show a real distortion. A guest's move off its site may be false too. Orbitals are Kohn–Sham ones at the supercell's one k-point, which misses the band edges, and count from that functional's own valence-band top with no correction for the cell's charge, so they aren't transition levels. The nearest atoms needn't all be bonded.", "host_band_edges_on_r²SCAN's_structure_with_the_mean_potentials_aligned": {"r²SCAN": {"valence_band_top_eV": 0.0, "conduction_band_bottom_eV": 2.4}, "HSE06": {"valence_band_top_eV": -0.42}}, "host_static_permittivity_in_r²SCAN_principal_values": [8.8, 8.8, 8.8], "r²SCAN": {"moments_and_shares": "within VASP's atomic spheres", "by_charge": {"+1": {"nearest_atoms_Å": {"Zn": [1.99, 2.23, 2.84], "Se": [2.38]}, "largest_move_of_a_host_atom_Å": 1.43, "the_cell's_moment_μB": 0, "highest_filled_orbital": {"eV": -0.36, "percent_on_the_guest": 2}, "lowest_empty_orbital": {"eV": 2.31, "percent_on_the_guest": 6}}, "-1": {"no_atom_moved_in_this_functional": true, "nearest_atoms_Å": {"Zn": [2.15, 2.16, 2.17, 2.18]}, "the_cell's_moment_μB": 0, "highest_filled_orbital": {"eV": -0.3, "percent_on_the_guest": 3}, "lowest_empty_orbital": {"eV": 3.92, "percent_on_the_guest": 0}}}}, "HSE06": {"moments_and_shares": "Hirshfeld's and Voronoi's, in our DFT code", "by_charge": {"+1": {"nearest_atoms_Å": {"Zn": [1.97, 2.22, 2.83], "Se": [2.39]}, "largest_move_of_a_host_atom_Å": 1.47, "the_cell's_moment_μB": 0, "highest_filled_orbital": {"eV": -0.35, "percent_on_the_guest": 2}, "lowest_empty_orbital": {"eV": 3.16, "percent_on_the_guest": 8}}, "-1": {"no_atom_moved_in_this_functional": true, "nearest_atoms_Å": {"Zn": [2.16, 2.16, 2.18, 2.18]}, "the_cell's_moment_μB": 0, "highest_filled_orbital": {"eV": -0.34, "percent_on_the_guest": 2}, "lowest_empty_orbital": {"eV": 4.6, "percent_on_the_guest": 0}}}}, "DD-RSH-CAM": {"moments_and_shares": "Hirshfeld's and Voronoi's, in our DFT code", "by_charge": {"+1": {"nearest_atoms_Å": {"Zn": [1.92, 2.14, 2.75], "Se": [2.42]}, "largest_move_of_a_host_atom_Å": 1.55, "the_cell's_moment_μB": 0, "highest_filled_orbital": {"eV": -0.31, "percent_on_the_guest": 1}, "lowest_empty_orbital": {"eV": 3.76, "percent_on_the_guest": 8}}, "-1": {"nearest_atoms_Å": {"Zn": [2.14, 2.14, 2.15, 2.16]}, "largest_move_of_a_host_atom_Å": 0.17, "the_cell's_moment_μB": 0, "highest_filled_orbital": {"eV": -0.32, "percent_on_the_guest": 1}, "lowest_empty_orbital": {"eV": 5.28, "percent_on_the_guest": 0}}}}}, "structure": {"host": {"relaxed_in": "r²SCAN", "relaxed_by": "our DFT code", "cell": {"a": 5.459}, "sites": [["Zn", "4e", 0.2564, 0.2564, 0.2564], ["Se", "1a", 0, 0, 0], ["S", "3c", 0, 0.5, 0.5]], "starting_structure": "an ordered model of a disordered alloy, made by putting other elements into a structure from the Materials Project or the Crystallography Open Database and relaxing it with the learned potential PET-OMat"}, "defect_in_r²SCAN": {"supercell_vectors_Å": [[-5.459, -5.459, 5.459], [-5.459, 5.459, 5.459], [-5.459, 0.0, -10.918]], "the_16_nearest_atoms_from_the_guest_by_charge_Å": {"+1": [["Zn", 1.01, 1.57, 0.68], ["Zn", -1.82, -1.21, 0.48], ["Se", -1.43, 0.0, -1.9], ["Zn", 0.83, -1.28, -2.4], ["S", 2.33, 0.16, 1.94], ["S", -0.47, -2.54, 1.86], ["S", 2.19, -2.51, -0.88], ["S", -0.46, 2.9, 1.88], ["Zn", 0.94, -1.23, 3.18], ["Zn", -1.66, 2.33, -2.11], ["S", -3.06, 0.21, 1.84], ["S", 2.23, 2.87, -0.84], ["Zn", 3.56, -1.22, 0.51], ["Zn", 0.93, -3.86, 0.55], ["Zn", -1.84, 1.62, 3.26], ["S", 2.23, 0.2, -3.5]], "-1": [["Zn", -1.24, -1.25, -1.24], ["Zn", 1.26, 1.25, -1.24], ["Zn", 1.24, -1.26, 1.25], ["Zn", -1.27, 1.25, 1.26], ["S", 0.0, 2.84, 0.01], ["S", 0.01, -0.01, -2.84], ["S", -0.01, -0.01, 2.85], ["S", 2.85, -0.01, 0.01], ["S", -2.85, -0.02, 0.0], ["S", 0.0, -2.86, 0.01], ["Zn", -1.33, 1.32, -4.15], ["Zn", 1.33, 1.32, 4.16], ["Zn", -1.33, 4.17, -1.33], ["Zn", 1.34, -1.37, -4.15], ["Zn", 4.16, -1.36, -1.33], ["Zn", -4.17, 1.32, -1.34]]}}}, "notes": {"on all the methods": ["Charges from +1 to −1 were calculated, in a supercell of 48 atoms whose images lie 9.5 Å apart. There, at one mean-value k-point, away from Γ, VASP relaxed 96 defect structures with PBEsol, and then, with r²SCAN, the best at each charge that the defect held. A relaxation stops, often at its first step in the second functional, once it is predicted to gain under 4 meV more in the first or 8 meV in the second (16 after its first step), and that gain is counted. One that runs out of steps may have up to 50 meV left. The size correction (after Kumagai and Oba) uses a static permittivity of 8.8. Of the structures in PBEsol, 72 began from random places, at charges of +1, 0 and −1. An earlier best structure at each such charge was also relaxed further in PBEsol, towards a tolerance of 0.2 meV. Where PBEsol left other forms near the best there, the lowest few were relaxed in r²SCAN too. Last, two in PBEsol began from the best structure of a nearby charge. That stage, with its finds carried to nearby charges, lowered the first supercell's own state by 0.11 eV at +1.", "Only its likeliest places and some random ones were calculated, so a lower one may have been missed.", "A guest that takes a host atom's site, and leaves that atom between the others, can count as this defect too, but the search often misses such forms. The values aren't compared with those of the two as separate defects, which may cost less.", "Only the nearest neighbours are listed, so longer bonds may be left out.", "Every value leaves out spin–orbit coupling, which in r²SCAN narrows the host's gap by 0.05 eV (2%).", "The host was relaxed with its symmetry kept. On a coarser k-mesh that both codes took, VASP's gap with the supercell's PAW files differs from our DFT code's in HSE06 by −0.020 eV (−0.7%), and in DD-RSH-CAM by −0.018 eV (−0.5%).", "DD-RSH-CAM's share of exact exchange comes from the electronic permittivity in r²SCAN, and wasn't made self-consistent. Fitted to the screening in the random-phase approximation on r²SCAN's bands, its inverse range is 1.28 Å⁻¹.", "The search can still miss a lower structure. In 91 settled defects of a random sample, twelve further random starting structures at each charge that they held lowered the least energy at some Fermi level by over 0.1 eV in 11, in r²SCAN's first supercell. The median of those falls was 0.4 eV (17% of the gap), and the largest 1.9 eV. Counting unstable charges too, 27 of 424 states fell by over 0.1 eV. This record's search had one more round than was tested there, and how often that still misses a structure wasn't measured.", "At a charge of +1, the search's last stage replaced its earlier state, for a gain of under 0.5 eV. That earlier state could still be the lower in a larger supercell or a hybrid.", "To scale any error here, 0.1 eV is 3.3% of this crystal's gap in HSE06. The tests and other runs of ours that the methods' notes cite mostly used earlier builds of the programs."], "on r²SCAN": ["Aligned by the mean electrostatic potential, HSE06's valence-band top lies 0.42 eV below r²SCAN's, and its conduction-band bottom 0.21 eV above r²SCAN's, whose gap is 2.40 eV with the supercell's settings. Unless it is said below, a deep level stays put while those edges move, so its depth changes by that edge's shift.", "With r²SCAN, VASP also relaxed the states that are stable or nearly so in a larger supercell, of 96 atoms whose images lie 13.4 Å apart, and corrected them likewise. That changed their energies by −0.04 eV at +1, −0.32 eV at 0 and −0.02 eV at −1. The results include those changes, while the structures are the first cell's. Any other charge takes the change of the nearest one that was repeated. Counting from the valence-band top, the first cell alone gave (+1/−1) at 0.33 eV.", "The level (+1/−1) takes more than one electron at once (negative U), and there the charge 0 lies 0.19 eV higher by a hydrogen-like estimate.", "At a charge of −1, it has 4 Zn at 2.15 to 2.18 Å. At a charge of +1, it has 2 Zn at 1.99 to 2.23 Å and 1 Se at 2.38 Å, and one Se atom has moved 1.4 Å away from it, and one S and one Se have formed a bond of 2.30 Å.", "These energies put the crystal 8 meV per atom above its competing phases of other formulas, which is within the functional's error, so it is taken as level with them, which narrows the chemical potentials' range or fixes them. From its element at 0 K, whatever else that would form, it costs 3.05 eV less.", "F₂ is taken as no richer than at 1000 K and 1 bar, and all else is at 0 K. With the Fermi level less than 0.78 eV below the conduction-band bottom its energy is below zero, so it would form until it had pushed the Fermi level back.", "HSE06 often makes so wide a gap too narrow, by a few tenths of an eV or, in the widest, by over 2 eV, so levels may lie further from one edge or both than is given, and one just inside the true gap may be missed. The edges' error also passes into the formation energies of charged states, and of those with a shallow or localised carrier.", "The chemical potentials rest on energies at 0 K in r²SCAN, by our DFT code, of the elements, the host and any competing phases, each relaxed within its symmetry and searched for lower magnetic states in small cells. Those phases were picked from lists of known and predicted crystals by earlier calculations and learned potentials' estimates, so one may have been missed. Unmeasured cells that seem to be only the host with a little of the guest weren't counted."], "on HSE06": ["Our DFT code then relaxed the perfect cell and three of the defect's structures in HSE06, on the same lattice. The perfect cell's atoms moved by up to 0.01 Å, which gained 0.00 eV, and the defect's structures were given the same moves beforehand. The valence-band top and the gap of 3.03 eV are HSE06's by our DFT code for the crystal's own cell, whose atoms were relaxed likewise, but on a k-mesh and with its symmetry kept. That hardly changed the gap.", "At each structure's end our DFT code searched for a lower electronic state, with the net spin free. The atoms were held in that search, so it can miss a state that is lower only once they have moved. For the states that count it found none more than 0.03 eV lower.", "With r²SCAN, VASP also relaxed the states that are stable or nearly so in a larger supercell, of 96 atoms whose images lie 13.4 Å apart, and corrected them likewise. That changed their energies by −0.04 eV at +1, −0.32 eV at 0 and −0.02 eV at −1. HSE06 wasn't run in that cell, and its energies at those charges are given the same changes. Any other charge takes the change of the nearest one that was repeated.", "As the Fermi level rises through the gap, the defect's charge goes from +1 to −1. (+1/−1) lies 0.45 eV above the valence-band top and 2.59 eV below the conduction-band bottom. It takes more than one electron at once (negative U), and there the charge 0 lies 0.18 eV higher.", "Counting from the valence-band top, the study from r²SCAN's energies, in the same gap, has (+1/−1) at 0.34 eV.", "At a charge of −1, it has 4 Zn at 2.17 Å. At a charge of +1, it has 2 Zn at 1.97 to 2.22 Å and 1 Se at 2.39 Å, and one Se atom has moved 1.5 Å away from it, and one S and one Se have formed a bond of 2.27 Å.", "The defect's own relaxation in HSE06 gained 0.02 eV at +1, 0.03 eV at 0 and 0.00 eV at −1.", "The following capture's numbers are only for information, and aren't settled, since one of its two states isn't counted as stable. At a charge of 0 the defect can capture an electron from the conduction-band bottom, which frees 2.77 eV. Of that relaxation, 0.10 eV is the correction for the cell's size, mostly for the ions' polarisation beyond it. The motion and its forces are only those within the cell. They relax too little within the cell for the phonons' energy to be told from noise, but by a classical estimate the band is 0.20 eV wide at half its height at 300 K. As it came, that energy is 27 meV, for a Huang–Rhys factor of 5.3, which is only for information. Any error in HSE06's gap passes into these energies. This capture is at the level (0/−1), 0.27 eV above the valence-band top and 2.77 eV below the conduction-band bottom. That isn't among the levels above, since the state at a charge of 0 misses being stable by 0.18 eV where it comes nearest. In that state, with one unpaired electron and 52% of the atoms' spin on three Se and two S, it has 4 Zn at 2.12 to 2.16 Å.", "HSE06 often makes so wide a gap too narrow, by a few tenths of an eV or, in the widest, by over 2 eV, so levels may lie further from one edge or both than is given, and one just inside the true gap may be missed."], "on DD-RSH-CAM": ["Our DFT code then relaxed the perfect cell and three of the defect's structures in DD-RSH-CAM, on the same lattice. The perfect cell's atoms moved by up to 0.01 Å, which gained 0.00 eV, and the defect's structures were given the same moves beforehand. The valence-band top and the gap of 3.71 eV are DD-RSH-CAM's by our DFT code for the crystal's own cell, whose atoms were relaxed likewise, but on a k-mesh and with its symmetry kept. That widened the gap by 0.01 eV. DD-RSH-CAM's share of exact exchange falls from 100% at short range to 18% at long range, which is the inverse of the crystal's electronic permittivity, and is half way between at 0.4 Å.", "At each structure's end our DFT code searched for a lower electronic state, with the net spin free. The atoms were held in that search, so it can miss a state that is lower only once they have moved. For the states that count it found none more than 0.03 eV lower.", "With r²SCAN, VASP also relaxed the states that are stable or nearly so in a larger supercell, of 96 atoms whose images lie 13.4 Å apart, and corrected them likewise. That changed their energies by −0.04 eV at +1, −0.32 eV at 0 and −0.02 eV at −1. DD-RSH-CAM wasn't run in that cell, and its energies at those charges are given the same changes. Any other charge takes the change of the nearest one that was repeated.", "As the Fermi level rises through the gap, the defect's charge goes from +1 to −1. (+1/−1) lies 0.76 eV above the valence-band top and 2.95 eV below the conduction-band bottom. It takes more than one electron at once (negative U), and there the charge 0 lies 0.22 eV higher.", "Counting from the valence-band top, the study from r²SCAN's energies, in HSE06's gap of 3.0 eV, has (+1/−1) at 0.34 eV. That puts (+1/−1) 2.69 eV below HSE06's conduction-band bottom.", "At a charge of −1, it has 4 Zn at 2.15 Å. At a charge of +1, it has 2 Zn at 1.92 to 2.14 Å, and one Se atom has moved 1.5 Å away from it, and one S and one Se have formed a bond of 2.26 Å.", "The defect's own relaxation in DD-RSH-CAM gained 0.08 eV at +1, 0.10 eV at 0 and 0.03 eV at −1.", "The following capture's numbers are only for information, and aren't settled, since one of its two states isn't counted as stable. At a charge of 0 the defect can capture an electron from the conduction-band bottom, which frees 3.17 eV. Its luminescence isn't settled, since a carrier has a wide orbital, which in so small a cell gains too much by exchange with itself, so these numbers are only for information. Of that relaxation, 0.07 eV is the correction for the cell's size, mostly for the ions' polarisation beyond it. The motion and its forces are only those within the cell. By the forces that set off that motion, the phonons' mean energy is 29 meV, and so the Huang–Rhys factor is 8.6. That makes the band 0.20 eV wide at half its height in the cold, and 0.28 eV at 300 K. The two states' parabolas cross 8.7 eV up, which is the classical barrier to capture without light. Any error in DD-RSH-CAM's gap passes into these energies. This capture is at the level (0/−1), 0.54 eV above the valence-band top and 3.17 eV below the conduction-band bottom. That isn't among the levels above, since the state at a charge of 0 misses being stable by 0.22 eV where it comes nearest. In that state, with one unpaired electron and 41% of the atoms' spin on one Se, it has 4 Zn at 2.02 to 2.15 Å."]}, "run_times": ["HSE06 single point, with a search for lower states, in our DFT code, 2 runs (48 to 49 atoms): 258 to 503 s each on 8 vCPUs (Intel Xeon).", "HSE06 relaxation, with a search for lower states, in our DFT code, 4 runs (48 to 49 atoms): 136 to 1,619 s each on 8 vCPUs (AMD EPYC, Intel Xeon).", "HSE06 band edges of the host in our DFT code, 2 runs (8 atoms): 14 to 27 s each on 16 vCPUs (AMD EPYC, Intel Xeon).", "HSE06 relaxation of the host's own cell in our DFT code (8 atoms): 12 s on 8 vCPUs (AMD EPYC).", "DD-RSH-CAM single point, with a search for lower states, in our DFT code, 2 runs (48 to 49 atoms): 513 to 546 s each on 8 vCPUs (Intel Xeon).", "DD-RSH-CAM relaxation, with a search for lower states, in our DFT code, 4 runs (48 to 49 atoms): 238 to 2,361 s each on 8 vCPUs (AMD EPYC, Intel Xeon).", "DD-RSH-CAM band edges of the host in our DFT code, 2 runs (8 atoms): 21 to 25 s each on 16 vCPUs (AMD EPYC).", "DD-RSH-CAM relaxation of the host's own cell in our DFT code (8 atoms): 11 s on 8 vCPUs (AMD EPYC).", "HSE06 single point of a reference in our DFT code (2 atoms): 5 s on 8 vCPUs (AMD EPYC).", "r²SCAN single point, with a search for lower states, in our DFT code, 3 runs (48 to 49 atoms): 48 to 119 s each on 8 vCPUs (AMD EPYC, Intel Xeon).", "r²SCAN single point of a reference in our DFT code (2 atoms): 5 s on 8 vCPUs (AMD EPYC)."]}